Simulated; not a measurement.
{"formula": "EuIr2GeSi", "space_group": "I4mm", "property": "band gap", "method": {"name": "HSE06, without phonons or spin–orbit coupling", "program": "dft", "known_error": "In our tests HSE06 closed several narrow gaps, of up to 0.3 eV, and an optical one of 0.75 eV. A zero can also be false where the real crystal has a lower symmetry."}, "notes": ["The remaining notes are on the crystal's structure and ground state.", "r²SCAN puts Eu's filled 4f levels too high, which narrows the gap of a compound of divalent Eu or closes it, and its volume can be 5% too small. It also binds trivalent Eu too weakly, by about 0.6 eV for each Eu atom beyond its usual error, in our test against measurement.", "r²SCAN can choose the wrong magnetic order in a metal."], "caution": "The crystal's structure or ground state is in some doubt; see the notes after the results.", "values": {"band_gap_eV": 0.0}, "structure": {"cell": {"a": 4.135, "c": 10.347}, "sites": [["Eu", "2a", 0, 0, 0], ["Ir", "4b", 0, 0.5, 0.2451], ["Ge", "2a", 0, 0, 0.3782], ["Si", "2a", 0, 0, 0.6322]], "relaxed_in": "r²SCAN", "starting_structure": "a calculated one from the Open Quantum Materials Database"}, "ground_state": {"method": "r²SCAN", "program": "dft", "energy_above_hull_meV_per_atom": 0, "band_gap_eV": 0.0, "band_gap_with_spin_orbit_eV": 0.0, "magnetic_order": "ferromagnetic", "kind_of_order_is_decided_in_this_method": false}, "notes_on_the_results": {"notes": ["Neither spin has a gap at the Fermi level in HSE06.", "The remaining notes are on the crystal's structure and ground state.", "The magnetic order is undecided, since the lowest states are too close to rank with confidence.", "Spin–orbit coupling takes the ground state's density of states at the Fermi level from 0.48 to 0.59 per eV per atom."]}, "run_times": {"this_property": ["HSE06 single point with band energies, 2 runs (5 atoms, 243 k-points, bands at 11 k-points, spin-polarised): 69 s to 1.7 min each on 16 vCPUs (Intel Xeon).", "PBEsol+U single point, 2 runs (5 atoms, 32 k-points, spin-polarised): 6 s each on 4 vCPUs (Intel Xeon).", "PBEsol+U search for the lowest filling of the orbitals (5 atoms, 32 k-points, spin-polarised, light settings): 8 s on 4 vCPUs (Intel Xeon).", "Together these used 47 vCPU-minutes."]}}